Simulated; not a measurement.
{"formula": "Ag2Se", "space_group": "P4/nmm", "property": "band gap under pressure", "method": {"name": "r²SCAN+rVV10, from cells of slightly less and more volume with the shape and atoms relaxed, at 0 K", "program": "dft", "known_error": "In our tests of r²SCAN on nine mostly stiff crystals without moments, the gap's dE/d ln V was on average 1.0 eV from the measured one and its dE/dP 7 meV per GPa, though a soft crystal's error per GPa can be many times that."}, "notes": ["The remaining notes are on the crystal's structure and ground state.", "r²SCAN+rVV10 puts Cu's and Ag's filled d levels too high, so such a compound's gap is typically 0.6 to 1.1 eV too narrow, and can close."], "structure": {"origin_choice": 2, "cell": {"a": 5.79, "c": 4.157}, "sites": [["Ag", "4d", 0, 0, 0], ["Se", "2c", 0.25, 0.25, 0.3687]], "relaxed_in": "r²SCAN+rVV10", "starting_structure": "a guess, made by putting other elements into another crystal's structure, and relaxing or resizing it with learned potentials"}, "values": {"gap_slope_with_pressure_meV_per_GPa": -203, "gap_slope_with_log_volume_eV": 6.39, "least_direct_gap_slope_with_log_volume_eV": 6.4, "hydrostatic_bulk_modulus_GPa": 31.5}, "ground_state": {"method": "r²SCAN+rVV10", "program": "dft", "energy_above_hull_meV_per_atom": 50, "band_gap_eV": 0.46, "magnetic_order": "none"}, "notes_on_the_results": {"notes": ["With 2% less and more volume (steps of 0.02 in ln V), and the shape and atoms relaxed, the pressure changes by +0.68 and −0.58 GPa, which is a bulk modulus of 31.5 GPa. Each 1% of volume changes a by 0.20% and c by 0.60%.", "The r²SCAN+rVV10 gap changes by −131 meV when squeezed and by +125 meV when stretched, so dE/d ln V is 6.39 eV and dE/dP is −203.2 meV per GPa.", "The least direct gap changes by −140 meV when squeezed and by +116 meV when stretched, so its dE/d ln V is 6.40 eV and its dE/dP is −203.3 meV per GPa.", "The remaining notes are on the crystal's structure and ground state.", "The crystal's relaxation began in space group P2_1/m with 6 atoms in the primitive cell, and ended within 0.03 Å of the higher symmetry of space group P4/nmm.", "The crystal lies 50 meV per atom above another structure of this formula, a measured one (COD 2230972) in space group P2_12_12_1."]}, "run_times": {"this_property": ["r²SCAN+rVV10 relaxation in a fixed cell, 7 runs (6 atoms, 280 k-points): from 6 s (1 step) to 16 s (3 steps) on 16 vCPUs, summing to 66 s.", "r²SCAN+rVV10 single point with band energies, 3 runs (6 atoms, 160 k-points, bands at 48 k-points): 11 to 16 s each on 4 vCPUs (Intel Xeon), summing to 42 s.", "Together these used 20 vCPU-minutes."]}}